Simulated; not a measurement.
{"formula": "HfGe2F8", "space_group": "C2/m", "property": "surface energy and band edges", "of": {"face": "(0 0 1)", "termination": "Ge, with F at 0.09 Å beneath it as cut"}, "method": {"name": "r²SCAN+rVV10 on a slab, with HSE06 for the band edges that are marked so", "program": "dft", "known_error": "In our tests on ten faces, ionisation energies were on average 0.4 eV off in HSE06 and 0.8 in r²SCAN, and up to 1.1 and 1.7 too low (MgO), and seven faces' affinities 0.3 and 0.4 eV off on average, and up to 0.9 and 1.2; the surface energy is untested."}, "notes": ["Layers, chains or molecules can stay where the learned potential left them, with forces under the limit, so the outer atoms' moves are unsure.", "The cut breaks no bond between nearest neighbours.", "The slab is bare and stoichiometric. A learned potential (PET-OMat) chose its cut and starting positions, from which r²SCAN+rVV10 relaxed it, with its middle held. A reconstruction may have been missed.", "The values leave out spin–orbit coupling.", "The remaining notes are on the crystal's structure and ground state.", "The gap of a halide in r²SCAN+rVV10 is typically 25 to 35% too narrow, by our tests."], "structure": {"cell": {"a": 9.212, "b": 7.24, "c": 5.093, "beta": 104.22}, "sites": [["Hf", "2a", 0, 0, 0], ["Ge", "4i", 0.3565, 0, 0.7154], ["F", "4i", 0.1309, 0, 0.7346], ["F", "4i", 0.3843, 0, 0.0846], ["F", "8j", 0.1279, 0.1963, 0.218]], "relaxed_in": "r²SCAN+rVV10", "starting_structure": "a calculated one from the Alexandria database", "slab": {"atoms": 55, "thickness_A": 24.7, "surface_cell": {"a": 5.86, "b": 5.86, "gamma": 103.7}}}, "values": {"surface_energy_J_per_m2": 0.12, "cleavage_energy_meV_per_A2": 15.4, "ionisation_energy_eV": 7.34, "electron_affinity_eV": 2.15, "ionisation_energy_hse06_eV": 7.81, "electron_affinity_hse06_eV": 1.72, "gap_at_face_eV": 5.19, "tensile_surface_stress_averaged_over_directions_N_per_m": 0.1, "outer_atoms_move_out_from_slab_middle_A": {"Ge": -0.03}}, "ground_state": {"method": "r²SCAN+rVV10", "program": "dft", "energy_above_hull_meV_per_atom": 76, "magnetic_order": "none"}, "run_times": {"this_property": ["The learned potential PET-OMat, first guess at the structure, which DFT may not use (11 atoms): 8 s on 4 vCPUs (Intel Xeon).", "The learned potential PET-OMat, screening and relaxations of candidate slabs, 3 runs (at most 128 atoms): from 72 s (1 face) to 5.9 min (12 faces) on 16 vCPUs (AMD EPYC), summing to 9.2 min.", "r²SCAN+rVV10 relaxation in a fixed cell, 2 runs (9 k-points, cell with vacuum): 17 s (33 atoms, 7 steps) and 35 s (44 atoms, 8 steps) on 16 vCPUs (AMD EPYC).", "r²SCAN+rVV10 single point, 4 runs: from 5 s (11 atoms, 80 k-points) to 27 s (33 atoms, 16 k-points, cell with vacuum) on 4 vCPUs (Intel Xeon 6975P-C), summing to 66 s.", "r²SCAN+rVV10 relaxation in a fixed cell, 4 runs (cell with vacuum): from 32 s (33 atoms, 12 k-points, 9 steps) to 2.5 min (66 atoms, 9 k-points, 9 steps) on 16 vCPUs (Intel Xeon), summing to 4.6 min.", "r²SCAN+rVV10 single point, 4 runs (cell with vacuum): from 20 s (33 atoms, 12 k-points) to 37 s (66 atoms, 9 k-points) on 16 vCPUs (Intel Xeon), summing to 1.9 min.", "r²SCAN+rVV10 single point, 4 runs: from 10 s (11 atoms, 72 k-points) to 46 s (44 atoms, 4 k-points, cell with vacuum) on 4 vCPUs (Intel Xeon), summing to 1.8 min.", "r²SCAN+rVV10 single point with band energies, 3 runs (cell with vacuum): from 64 s (66 atoms, 9 k-points, bands at 13 k-points) to 76 s (55 atoms, 16 k-points, bands at 24 k-points) on 16 vCPUs (Intel Xeon), summing to 3.4 min.", "r²SCAN+rVV10 single point with band energies, 2 runs (11 atoms, bands at 1 k-point): 5 s (36 k-points) and 6 s (50 k-points) on 4 vCPUs (Intel Xeon).", "HSE06 single point with band energies (11 atoms, 36 k-points, bands at 8 k-points): 19 s on 16 vCPUs (AMD EPYC).", "HSE06 single point, 3 runs (cell with vacuum): from 52 s (44 atoms, 4 k-points) to 67 s (33 atoms, 9 k-points) on 16 vCPUs (Intel Xeon), summing to 2.9 min.", "Together these used 6.4 vCPU-hours.", "These runs were for 3 cuts of its faces together."]}}